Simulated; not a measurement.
{"formula": "Ta2Pt2GaAl", "space_group": "Pm", "property": "relaxed structure and formation energy", "method": {"name": "r²SCAN", "program": "our DFT code", "known_error": "On alloys and other crystals with few anions or none in our tests, it missed measured formation enthalpies by 0.05 eV per atom and volumes by 1.5% on average. Its competing phases and elements may have used any of our builds. Put on one zero, their energies agreed within 0.13 meV per atom in nine of ten, but about one magnetic run in fifty ended in another state."}, "notes": ["A learned potential took the relaxation's first steps, and DFT finished it. No distortion of lower symmetry was looked for, except any that an order of spins or orbitals brings, so the crystal may be unstable against one.", "The values with spin–orbit coupling rest on a further run, with no atom moved. All the others leave it out. In our tests on six compounds, our DFT code and VASP differed by 0.01 eV per atom on average in the coupling's effect on the formation energy.", "The hull is built from a list of measured and predicted phases of these elements, in the same method. Most of those were relaxed by a learned potential and then loosely by DFT, which in a few left the potential's cell as it was.", "In our tests the cohesive energies of 22 transition metals missed by 0.4 eV per atom on average, and a compound carries its elements' errors in proportion.", "A label such as Ta1 counts that element's sites, in the structure's order.", "The formation energy is relative to bcc Ta, fcc Pt, α-Ga and fcc Al.", "Our list of phases has no other structure of this formula, so none was compared.", "In an intermetallic compound, boride, carbide or silicide of a transition metal, the gap in r²SCAN can be too wide as well as too narrow.", "With spin–orbit coupling a gap in r²SCAN is usually too narrow, so it needn't be nearer the real one than the gap without."], "caution": "Some of these results are doubtful; see the notes after them.", "values": {"formation_energy_eV_per_atom": -0.737, "energy_above_hull_meV_per_atom": 12, "cohesive_energy_eV_per_atom": 6.35, "band_gap_eV": 0.97, "gap_is_direct": true, "least_direct_gap_eV": 0.97, "density_g_per_cm3": 12.88, "volume_Å3_per_atom": 18.24, "magnetic_order": "none", "formation_energy_with_spin_orbit_eV_per_atom": -0.753, "band_gap_with_spin_orbit_eV": 0.86, "least_direct_gap_with_spin_orbit_eV": 0.94, "dimensions_of_bonding": 3, "is_polar": true, "nearest_neighbours_Å": {"Pt–Al": 2.59, "Ta–Pt": 2.6, "Pt–Ga": 2.61}, "neighbours": {"Ta1": "4 Pt at 2.60 Å, 1 Ga at 3.01 Å and 5 Al (4 at 3.01 and 1 at 3.02 Å)", "Ta2 and Ta7": "4 Pt at 2.60 to 2.62 Å, 2 Ga at 3.00 to 3.01 Å and 4 Al at 3.01 to 3.02 Å", "Ta3 and Ta8": "4 Pt at 2.60 to 2.62 Å, 3 Ga at 2.99 to 3.01 Å and 3 Al at 3.02 to 3.03 Å", "Ta4 and Ta5": "4 Pt at 2.60 to 2.62 Å, 4 Ga at 3.01 to 3.02 Å and 2 Al at 3.02 Å", "Ta6": "4 Pt (2 at 2.60 and 2 at 2.62 Å), 5 Ga at 3.01 Å and 1 Al at 3.03 Å", "Pt1, Pt5 and Pt6": "2 Al at 2.60 Å, 4 Ta at 2.60 to 2.62 Å and 2 Ga at 2.62 Å", "Pt2": "4 Ta at 2.60 Å and 4 Ga at 2.61 Å", "Pt3, Pt4 and Pt7": "4 Ta at 2.60 to 2.62 Å, 3 Al at 2.60 Å and 1 Ga at 2.63 Å", "Pt8": "1 Al at 2.59 Å, 4 Ta (3 at 2.60 and 1 at 2.62 Å) and 3 Ga at 2.62 Å", "Ga1, Ga2, Ga3 and Ga4": "4 Pt at 2.61 to 2.63 Å and 6 Ta at 2.99 to 3.02 Å", "Al1, Al2, Al3 and Al4": "4 Pt at 2.59 to 2.60 Å and 6 Ta at 3.01 to 3.03 Å"}, "lowest_mixture_of_other_formulas": [{"formula": "TaPtGa", "space_group": "F-43m", "share_of_atoms": 0.5, "formation_energy_eV_per_atom": -0.692, "structure_is_from": "OQMD"}, {"formula": "Pt2Al3", "space_group": "P-3m1", "share_of_atoms": 0.278, "formation_energy_eV_per_atom": -1.083, "structure_is_from": "the Materials Project"}, {"formula": "Ta3Pt", "space_group": "Pm-3n", "share_of_atoms": 0.222, "formation_energy_eV_per_atom": -0.46, "structure_is_by_analogy": true}], "energy_above_that_mixture_meV_per_atom": 12}, "structure": {"cell": {"a": 10.438, "b": 4.26, "c": 10.439, "beta": 109.45}, "sites": [["Ta", "1a", 0, 0, 0], ["Ta", "1a", 0.2486, 0, 0.7492], ["Ta", "1a", 0.4997, 0, 0.4983], ["Ta", "1a", 0.7488, 0, 0.2498], ["Ta", "1b", 0.1248, 0.5, 0.3744], ["Ta", "1b", 0.3749, 0.5, 0.1249], ["Ta", "1b", 0.6233, 0.5, 0.8753], ["Ta", "1b", 0.8739, 0.5, 0.6225], ["Pt", "1a", 0.2517, 0, 0.5012], ["Pt", "1a", 0.4992, 0, 0.2489], ["Pt", "1a", 0.7509, 0, 0.9998], ["Pt", "1a", 0.998, 0, 0.7502], ["Pt", "1b", 0.1234, 0.5, 0.1231], ["Pt", "1b", 0.3714, 0.5, 0.8728], ["Pt", "1b", 0.6245, 0.5, 0.6267], ["Pt", "1b", 0.8747, 0.5, 0.3716], ["Ga", "1a", 0.2493, 0, 0.2496], ["Ga", "1a", 0.4989, 0, 0.9988], ["Ga", "1a", 0.9998, 0, 0.4992], ["Ga", "1b", 0.6247, 0.5, 0.375], ["Al", "1a", 0.7491, 0, 0.7499], ["Al", "1b", 0.1231, 0.5, 0.8739], ["Al", "1b", 0.3748, 0.5, 0.6247], ["Al", "1b", 0.8744, 0.5, 0.1238]], "relaxed_in": "r²SCAN", "before_relaxation": {"source": "a calculated one from the Open Quantum Materials Database", "space_group": "Pm", "cell": {"a": 10.496, "b": 4.283, "c": 10.497, "beta": 109.45}, "sites": [["Ta", "1a", 0, 0, 0], ["Ta", "1a", 0.2488, 0, 0.7493], ["Ta", "1a", 0.4997, 0, 0.4986], ["Ta", "1a", 0.7488, 0, 0.2496], ["Ta", "1b", 0.1248, 0.5, 0.3744], ["Ta", "1b", 0.3747, 0.5, 0.1246], ["Ta", "1b", 0.6237, 0.5, 0.8754], ["Ta", "1b", 0.8742, 0.5, 0.6231], ["Pt", "1a", 0.2519, 0, 0.5015], ["Pt", "1a", 0.499, 0, 0.2489], ["Pt", "1a", 0.7514, 0, 0.9998], ["Pt", "1a", 0.9984, 0, 0.7508], ["Pt", "1b", 0.1231, 0.5, 0.1229], ["Pt", "1b", 0.3716, 0.5, 0.8726], ["Pt", "1b", 0.6246, 0.5, 0.627], ["Pt", "1b", 0.8746, 0.5, 0.3716], ["Ga", "1a", 0.2491, 0, 0.2496], ["Ga", "1a", 0.4993, 0, 0.999], ["Ga", "1a", 0.9997, 0, 0.4995], ["Ga", "1b", 0.6246, 0.5, 0.375], ["Al", "1a", 0.7493, 0, 0.7498], ["Al", "1b", 0.1237, 0.5, 0.8742], ["Al", "1b", 0.3748, 0.5, 0.6246], ["Al", "1b", 0.8744, 0.5, 0.124]]}}, "notes_on_the_results": {"notes": ["No moments survive from a start with parallel spins.", "The band gap is direct, at the zone-boundary point k = (0, 0.5, 0). Here k is in the reciprocal axes of the conventional cell.", "Its band edges weren't searched for again with spin–orbit coupling, so its gap with that may be too wide."]}, "run_times": {"relaxation_and_ground_state": ["The learned potential PET-MAD, first guess at the structure, which DFT may not use (24 atoms): 9 s on 4 vCPUs (AMD EPYC).", "Our DFT code, r²SCAN single point, 2 runs (24 atoms): 12 s (24 k-points, spin-polarised) and 22 s (84 k-points) on 16 vCPUs.", "Our DFT code, r²SCAN single point (24 atoms, 16 k-points): 30 s on 4 vCPUs (Intel Xeon).", "Our DFT code, r²SCAN relaxation (24 atoms, 24 k-points, 5 steps): 15 s on 16 vCPUs (Intel Xeon).", "Our DFT code, r²SCAN single point with band energies, 3 runs (24 atoms, 24 k-points): from 30 s (bands at 26 k-points) to 44 s (bands at 72 k-points) on 16 vCPUs (Intel Xeon), summing to 1.8 min.", "Our DFT code, r²SCAN single point with band energies (24 atoms, 24 k-points, bands at 7 k-points): 69 s on 4 vCPUs (Intel Xeon).", "Our DFT code, r²SCAN+SOC single point with band energies (24 atoms, 16 k-points, bands at 12 k-points): 60 s on 16 vCPUs (Intel Xeon).", "Together these used 65 vCPU-minutes."]}}